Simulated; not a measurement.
{"formula": "ZnIn2SnO6", "space_group": "R3", "property": "Raman spectrum", "method": {"name": "harmonic modes at Γ, from force constants, Born charges and Raman tensors by perturbation theory in r²SCAN, with Placzek's formula for a powder's areas at 532 nm and 300 K, off resonance", "program": "The DFT code, with our own scripts for the modes, their symmetries and their areas", "known_error": "In our tests on 40 insulators, half of 110 measured Raman lines were met within 1.4%, and nine in ten within 7%; the line of largest area was the one that is measured strongest in 8 of 10 crystals (whose spectra we took from memory), and no efficiency was set against a measured one."}, "notes": ["Strongest means of largest area. Widths aren't calculated, and a narrow line may stand taller.", "Only a few kinds of bond are examined in naming a mode's motion, so it may also stretch others.", "Stability away from Γ wasn't calculated.", "The values leave out spin–orbit coupling.", "The remaining notes are on the crystal's structure and ground state.", "The gap of an oxide of Zn, Cd, In or tetravalent Sn in r²SCAN is often half the real one."], "caution": "Some of these results are doubtful; see the notes after them.", "structure": {"cell": {"a": 5.398, "c": 14.326}, "sites": [["Zn", "3a", 0, 0, 0], ["In", "3a", 0, 0, 0.2199], ["In", "3a", 0, 0, 0.7235], ["Sn", "3a", 0, 0, 0.5121], ["O", "9b", 0.012, 0.7118, 0.6112], ["O", "9b", 0.0198, 0.3137, 0.1135]], "relaxed_in": "r²SCAN", "starting_structure": "a calculated one from the Alexandria database"}, "values": {"lines_allowed_by_symmetry": 18, "strongest_line_cm-1": 635, "strongest_line_percent_of_area": 17, "strongest_line_efficiency_1e-9_per_cm_per_sr": 50, "total_efficiency_1e-9_per_cm_per_sr": 300, "lines": [{"frequency_cm-1": 113, "symmetry": "A", "area_percent_of_strongest": 63, "kinetic_energy_and_motion": "Zn 50%, In 33%"}, {"frequency_cm-1": 157, "symmetry": "A", "area_percent_of_strongest": 46, "kinetic_energy_and_motion": "In 50%, Zn 30%, Sn 18%"}, {"frequency_cm-1": 168, "symmetry": "E", "area_percent_of_strongest": 11, "kinetic_energy_and_motion": "In 47%, Zn 42%"}, {"frequency_cm-1": 181, "symmetry": "E", "area_percent_of_strongest": 6, "kinetic_energy_and_motion": "In 44%, Zn 31%, Sn 22%"}, {"frequency_cm-1": 212, "symmetry": "A", "area_percent_of_strongest": 52, "kinetic_energy_and_motion": "In 55%, O 32%"}, {"frequency_cm-1": 221, "symmetry": "E", "area_percent_of_strongest": 41, "kinetic_energy_and_motion": "In 43%, Sn 26%, O 25%"}, {"frequency_cm-1": 272, "symmetry": "E", "area_percent_of_strongest": 28, "kinetic_energy_and_motion": "O 78%"}, {"frequency_cm-1": 301, "symmetry": "A", "area_percent_of_strongest": 5, "kinetic_energy_and_motion": "O 51%, Sn 32%"}, {"frequency_cm-1": 315, "symmetry": "E", "area_percent_of_strongest": 5, "kinetic_energy_and_motion": "O 90%"}, {"frequency_cm-1": 391, "symmetry": "E", "area_percent_of_strongest": 33, "kinetic_energy_and_motion": "O 95%"}, {"frequency_cm-1": 394, "symmetry": "A", "area_percent_of_strongest": 8, "kinetic_energy_and_motion": "O 99%"}, {"frequency_cm-1": 441, "symmetry": "E", "area_percent_of_strongest": 8, "kinetic_energy_and_motion": "O 89%; stretches Sn–O and Zn–O"}, {"frequency_cm-1": 475, "symmetry": "A", "area_percent_of_strongest": 57, "kinetic_energy_and_motion": "O 97%"}, {"frequency_cm-1": 500, "symmetry": "E", "area_percent_of_strongest": 8, "kinetic_energy_and_motion": "O 97%"}, {"frequency_cm-1": 515, "symmetry": "A", "area_percent_of_strongest": 17, "kinetic_energy_and_motion": "O 96%; stretches Sn–O and Zn–O"}, {"frequency_cm-1": 573, "symmetry": "A", "area_percent_of_strongest": 74, "kinetic_energy_and_motion": "O 100%"}, {"frequency_cm-1": 606, "symmetry": "E", "area_percent_of_strongest": 28, "kinetic_energy_and_motion": "O 97%; stretches Sn–O"}, {"frequency_cm-1": 635, "symmetry": "A", "area_percent_of_strongest": 100, "kinetic_energy_and_motion": "O 99%; stretches Sn–O"}], "optical_modes_by_where_symmetry_allows_them": {"Raman and infrared": "9A + 9E"}, "mean_electronic_permittivity": 4.37}, "ground_state": {"method": "r²SCAN", "program": "dft", "energy_above_hull_meV_per_atom": 40, "magnetic_order": "none"}, "notes_on_the_results": {"notes": ["The line at 573 cm⁻¹ is 74% as strong as the strongest, so the calculation's error could make them change places.", "In the vibration at 635 cm⁻¹, with the largest move of an atom taken as 0.1 Å, the first-order changes of length include +0.05 Å for Zn–O (2.03 to 2.31 Å long), −0.09 to −0.04 Å for Sn–O (2.04 to 2.13 Å long, and changing most at 2.04) and −0.04 to +0.08 Å for In–O (2.12 to 2.26 Å long, and changing most at 2.12).", "For the three strongest lines, the sites with at least 15% of the kinetic energy are: O2 (72%) and O1 (28%) in the A line at 635 cm⁻¹; O1 (86%) in the A line at 573 cm⁻¹; Zn (50%), In2 (17%) and In1 (16%) in the A line at 113 cm⁻¹. An element's sites are numbered in the structure's order.", "With a least direct gap of only 1.96 eV in r²SCAN, the Raman strengths are rough, and in our test a gap of 1.2 eV gave ZnO the wrong strongest line. They grow fast as a gap narrows, so any error in the gap shows in them, and a laser of 2.33 eV that is near the real gap, or above it, gives other strengths, by resonance.", "Polar modes are given at their transverse frequencies, with only the Raman area that is scattered within about 15 cm⁻¹ of those. Their longitudinal and oblique waves scatter at other frequencies, up to 651 cm⁻¹, and are left out of the lines, the total and the shares."]}, "run_times": {"this_property": ["r²SCAN DFPT Γ-point phonons, permittivity and Born charges with their ground state (10 atoms, 5×5×5 k-mesh, further k-points of its own for the field's response): 35 s on 16 vCPUs (AMD EPYC).", "r²SCAN DFPT Raman tensors and χ⁽²⁾ with their ground state (10 atoms, 5×5×5 k-mesh, 6×6×6 k-mesh for the density and further k-points of its own for the field's response): 2.1 min on 16 vCPUs (AMD EPYC).", "Together these used 43 vCPU-minutes."]}}